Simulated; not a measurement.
{"formula": "Cu2(OH)3Cl", "space_group": "P2_1/m", "property": "dielectric response", "method": {"name": "r²SCAN+rVV10 finite displacements for the vibrations and the Born charges, by forces and Berry phases, and HSE06 perturbation theory for the electronic permittivity, at 0 K, in its magnetic order", "program": "dft", "known_error": "In our tests of this method on magnetic insulators in which HSE06 gave a value, most of them with a U, the electronic permittivity was typically 5% from the measured one (12 crystals, whose mean errors reached 10%), and the static one typically 7% (15, many measured at room temperature, whose mean errors reached 21%), but no tested crystal was molecular or hydrogen-bonded or was made of layers or chains."}, "notes": ["Perturbation theory here doesn't take r²SCAN with spin, so the electronic permittivity is HSE06's, on the same structure.", "Harmonic stretches of bonds to H lie several per cent above the real ones.", "Any group that turns in the real crystal, and would add to the static permittivity, is held here in one orientation.", "The indices and the reflectance, at normal incidence, hold well below the gap and above the vibrations, and the polarisability is by Clausius and Mossotti's relation. A single permittivity is a mean over directions, and the single index and the reflectance follow from the mean electronic permittivity. The principal indices are listed lowest first, and the birefringence is their spread.", "Tensors have x along a and y in the plane of a and b, and a Born tensor is that of the atom at its site's listed position, with a row for each direction of the field. An element's sites are numbered in the structure's order.", "The listed frequencies are harmonic, at Γ and transverse, with each degenerate set given once. Stability away from Γ wasn't calculated.", "The remaining notes are on the crystal's structure and ground state.", "A real form can lie above another if it is made at high pressure or temperature. DFT can also misrank two forms, as r²SCAN puts rutile above anatase, and hcp Co above bcc.", "Without a U, the gap in r²SCAN+rVV10 of a compound with moments on an open d shell can be several times too narrow.", "r²SCAN+rVV10 can choose the wrong magnetic order, or give one to a crystal that really has none."], "caution": "Some of these results are doubtful; see the notes after them.", "values": {"static_permittivity": 6.94, "electronic_permittivity": 3.22, "ionic_permittivity": 3.72, "refractive_index": 1.79, "principal_refractive_indices": [1.773, 1.781, 1.828], "birefringence": 0.055, "reflectance_below_the_gap": 0.081, "electronic_polarisability_Å3_per_formula_unit": 9.76, "static_permittivity_tensor": [[7.09, 0, 0.04], [0, 7.02, 0], [0.04, 0, 6.71]], "electronic_permittivity_tensor": [[3.15, 0, 0.01], [0, 3.34, 0], [0.01, 0, 3.16]], "born_charges_e": [{"site": "Cu1", "mean": 1.81, "tensor": [[1.91, -0.09, -0.22], [-0.01, 1.91, 0.39], [0.03, 0.05, 1.62]]}, {"site": "Cu2", "mean": 1.96, "tensor": [[1.96, 0, 0.12], [0, 2.52, 0], [-0.02, 0, 1.4]]}, {"site": "O1", "mean": -1.28, "tensor": [[-1.0, 0, 0.07], [0, -1.61, 0], [0.09, 0, -1.25]]}, {"site": "O2", "mean": -1.32, "tensor": [[-1.32, -0.06, -0.06], [-0.01, -1.34, 0.21], [-0.03, 0.02, -1.3]]}, {"site": "H1", "mean": 0.46, "tensor": [[0.42, 0, -0.18], [0, 0.27, 0], [-0.3, 0, 0.71]]}, {"site": "H2", "mean": 0.53, "tensor": [[0.24, -0.07, 0.16], [-0.04, 0.36, -0.37], [0.1, -0.35, 0.99]]}, {"site": "Cl", "mean": -1.37, "tensor": [[-1.13, 0, 0.03], [0, -1.13, 0], [0.04, 0, -1.86]]}], "infrared_active_frequencies_cm-1": [90, 95, 114, 126, 137, 162, 181, 204, 219, 317, 343, 413, 435, 438, 449, 477, 511, 534, 742, 822, 837, 895, 907, 927, 3485, 3501, 3611], "permittivity_that_each_adds": [0.47, 0.41, 0.52, 0.28, 0.19, 1.04, 0.0, 0.02, 0.04, 0.03, 0.01, 0.0, 0.16, 0.04, 0.12, 0.0, 0.05, 0.06, 0.09, 0.11, 0.0, 0.01, 0.0, 0.01, 0.01, 0.03, 0.01], "other_optical_frequencies_cm-1": [96, 114, 124, 163, 170, 248, 253, 287, 327, 346, 412, 448, 473, 495, 514, 720, 813, 838, 877, 920, 936, 3486, 3506, 3614], "highest_polar_longitudinal_frequency_cm-1": 3643}, "measured": ["Measured: refractive index 1.775 (at 589 nm, least principal value).", "Measured: refractive index 1.8 (at 589 nm, middle principal value).", "Measured on Cu2Cl(OH)3 (atacamite, Pnma): size of the birefringence 0.047 (single crystal, at 589 nm).", "Measured on Cu2Cl(OH)3 (atacamite, Pnma): size of the birefringence 0.05 (at 589 nm)."], "structure": {"cell": {"a": 5.606, "b": 6.053, "c": 5.674, "beta": 93.36}, "sites": [["Cu", "2a", 0, 0, 0], ["Cu", "2e", 0.5026, 0.25, 0.9866], ["O", "2e", 0.1241, 0.25, 0.1735], ["O", "4f", 0.3157, 0.5056, 0.8572], ["H", "2e", 0.0692, 0.25, 0.3329], ["H", "4f", 0.3001, 0.5314, 0.6868], ["Cl", "2e", 0.7897, 0.25, 0.6235]], "relaxed_in": "r²SCAN+rVV10", "starting_structure": "a measured one from the Crystallography Open Database"}, "ground_state": {"method": "r²SCAN+rVV10", "program": "dft", "energy_above_hull_meV_per_atom": 6, "magnetic_order": "antiferromagnetic"}, "notes_on_the_results": {"notes": ["Light that passes straight through the layers has indices of 1.776 and 1.828, which differ by 0.053.", "For a field straight across the layers the static permittivity is 6.71. Of the 3.72 that the ions add to the mean permittivity, 1.04 comes from the vibration at 162 cm⁻¹ (kinetic energy 71% Cl and 28% Cu), 0.52 from that at 114 cm⁻¹ (58% Cl and 33% Cu) and 0.47 from that at 90 cm⁻¹ (70% Cu and 23% Cl). The polar vibrations' mean frequency, weighted by what each adds and taken over inverse squares, is 132 cm⁻¹.", "The lowest optical vibration's kinetic energy is 70% Cu and 23% Cl, and the highest one's 94% H.", "Where the gap without exact exchange is narrow or closed, as it is here, HSE06's electronic permittivity can be far off.", "The structure's symmetry forbids piezoelectricity.", "For comparison, the crystal was relaxed again and calculated wholly in PBEsol, with a U of 7 eV on Cu, without dispersion forces. Its volume there is 0.1% smaller. Its gap on the k-mesh is then 1.54 eV. That gives a mean electronic permittivity of 3.93 and a static one of 8.11, with the lowest vibration at 84 cm⁻¹. That relaxation, and any run in PBEsol with phonons or Berry phases, count in this record's times, but not in its values.", "The remaining notes are on the crystal's structure and ground state.", "The crystal lies 6 meV per atom above another structure of this formula, one from the Materials Project in space group P2_1/c."]}, "run_times": {"this_property": ["r²SCAN+rVV10 finite-difference Γ-point phonons with their ground state (36 atoms, 75 k-points, spin-polarised): 16 min on 16 vCPUs (AMD EPYC).", "r²SCAN+rVV10 single point with Berry-phase polarisation, 32 runs (36 atoms, 150 k-points, spin-polarised): 20 s to 3.1 min each on 16 vCPUs, summing to 52 min.", "HSE06 single point (36 atoms, 24 k-points, spin-polarised): 45 s on 16 vCPUs (AMD EPYC).", "HSE06 DFPT permittivity and Born charges with their ground state (36 atoms, 24 k-points, further k-points of its own for the field's response, spin-polarised): 7.5 min on 32 vCPUs (AMD EPYC).", "PBEsol+U single point, 2 runs (36 atoms, 24 k-points, spin-polarised): 20 to 22 s each on 4 vCPUs (AMD EPYC).", "PBEsol+U search for the lowest filling of the orbitals (36 atoms, 8 k-points, spin-polarised, light settings): 37 s on 4 vCPUs (AMD EPYC).", "PBEsol+U relaxation, 2 runs (36 atoms, spin-polarised): 22 s (24 k-points, 8 steps) and 24 s (120 k-points, 2 steps) on 16 vCPUs (AMD EPYC).", "PBEsol+U single point with band energies, 2 runs (36 atoms, 120 k-points, spin-polarised): 30 s (bands at 43 k-points) and 49 s (bands at 85 k-points) on 16 vCPUs (AMD EPYC).", "PBEsol+U DFPT Γ-point phonons, permittivity and Born charges with their ground state (36 atoms, 48 k-points, further k-points of its own for the field's response, spin-polarised): 3.0 min on 16 vCPUs (AMD EPYC).", "Together these used 24 vCPU-hours."]}}